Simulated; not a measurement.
{"formula": "C5H8N2O5", "space_group": "P-1", "property": "Bader charges", "method": {"name": "r²SCAN+rVV10, with Bader's analysis of the density", "program": "our DFT code", "known_error": "In our tests on over 100 crystals, our DFT code's and VASP's mean charges of an element differed by 0.01 e in the median, and by about 0.3 e at most, in perchlorates, where our DFT code's match a calculation with all the electrons."}, "notes": ["Sites are numbered by element in the order of the structure's list, and are given only where an element's atoms differ by 0.05 e or more.", "A Bader charge is not an oxidation state: in a salt it's usually smaller, and in an alloy it also counts how the atoms share the space.", "Our own script averages the atoms' charges, and gives any maximum of the density on a bond between two like atoms of a non-metal or metalloid to those atoms.", "The remaining notes are on the crystal's structure and ground state.", "In a crystal of molecules, the gap in r²SCAN+rVV10 was typically 35 to 45% narrower than by G₀W₀ in our tests."], "values": {"mean_charges_e": {"C": 1.16, "H": 0.39, "O": -1.25, "N": -1.31}, "charges_of_unlike_sites_e": {"C1": 1.67, "C2": -0.01, "C3": 1.71, "C4": 2.03, "C5": 0.41, "H1": 0.46, "H2": 0.1, "H3": 0.09, "H4": 0.5, "H5": 0.5, "H6": 0.65, "H7": 0.66, "H8": 0.11, "O1": -1.27, "O2": -1.22, "O3": -1.25, "O4": -1.24, "O5": -1.28}, "mean_basin_volumes_Å3": {"C": 5.6, "H": 3.4, "O": 16.2, "N": 14.5}}, "structure": {"cell": {"a": 6.292, "b": 7.448, "c": 7.753, "alpha": 72.41, "beta": 80.93, "gamma": 76.26}, "sites": [["C", "2i", 0.0631, 0.3199, 0.344], ["C", "2i", 0.1736, 0.6779, 0.586], ["C", "2i", 0.3042, 0.3477, 0.7957], ["C", "2i", 0.3049, 0.7985, 0.8969], ["C", "2i", 0.3233, 0.5575, 0.7366], ["H", "2i", 0.1397, 0.7804, 0.1471], ["H", "2i", 0.2046, 0.823, 0.5373], ["H", "2i", 0.2097, 0.6118, 0.4739], ["H", "2i", 0.2146, 0.5396, 1.0128], ["H", "2i", 0.2409, 0.9918, 0.0428], ["H", "2i", 0.341, 0.1526, 0.313], ["H", "2i", 0.3622, 0.1234, 0.7092], ["H", "2i", 0.4933, 0.5626, 0.6801], ["O", "2i", 0.1337, 0.4678, 0.2724], ["O", "2i", 0.1856, 0.1466, 0.3644], ["O", "2i", 0.2474, 0.2651, 0.9519], ["O", "2i", 0.3586, 0.2675, 0.6614], ["O", "2i", 0.3971, 0.9027, 0.7584], ["N", "2i", 0.2381, 0.854, 0.0496], ["N", "2i", 0.2732, 0.6272, 0.896]], "relaxed_in": "r²SCAN+rVV10", "starting_structure": "a measured one from the Crystallography Open Database"}, "ground_state": {"method": "r²SCAN+rVV10", "program": "our DFT code", "energy_above_hull_meV_per_atom": 107, "magnetic_order": "none"}, "notes_on_the_results": {"notes": ["The remaining notes are on the crystal's structure and ground state.", "Its volume ends 6% smaller than in the measured structure from which it began. The calculation leaves out thermal and zero-point expansion."]}, "run_times": {"this_property": ["Our DFT code, r²SCAN+rVV10 single point with Bader charges (40 atoms, 140 k-points): 29 s on 16 vCPUs (AMD EPYC)."]}}